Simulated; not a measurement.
{"formula": "SrRu2Sb2", "space_group": "I4/mmm", "property": "electric field gradients and quadrupole couplings", "method": {"name": "r²SCAN", "program": "dft", "known_error": "In our tests on 74 crystals, 83 quadrupole couplings of various elements lay typically 10% from the measured ones, and within 25% four times in five, though small ones can be far off."}, "notes": ["The gradients are for atoms at rest. Vzz is the tensor's principal value of largest size. A coupling is the size of eQVzz/h, for the isotope's tabulated quadrupole moment Q (Stone, IAEA, INDC(NDS)-0833, 2021).", "Spin–orbit coupling is left out, which can move the gradients at and beside Sb. In our tests it moved some heavy elements' by next to nothing, and Bi's in Bi₂Se₃ by over half."], "caution": "Some of these results are doubtful; see the notes after them.", "structure": {"cell": {"a": 4.463, "c": 11.39}, "sites": [["Sr", "2a", 0, 0, 0], ["Ru", "4d", 0, 0.5, 0.25], ["Sb", "4e", 0, 0, 0.3631]], "relaxed_in": "r²SCAN", "starting_structure": "a calculated one from the Materials Project"}, "values": {"sites": {"Sr": {"Vzz_1e21_V_per_m2": -4.62, "asymmetry": 0.0, "isotope": "87Sr", "quadrupole_coupling_size_MHz": 34.1, "highest_NQR_line_MHz": 5.68}, "Ru": {"Vzz_1e21_V_per_m2": -0.23, "asymmetry": 0.0, "isotope": "101Ru", "quadrupole_coupling_size_MHz": 2.54, "highest_NQR_line_MHz": 0.761}, "Sb": {"Vzz_1e21_V_per_m2": 14.9, "asymmetry": 0.0, "Vzz_axis": "along c", "isotope": "121Sb", "quadrupole_coupling_size_MHz": 196, "highest_NQR_line_MHz": 58.7}}}, "ground_state": {"method": "r²SCAN", "program": "dft", "energy_above_hull_meV_per_atom": 48, "magnetic_order": "none"}, "notes_on_the_results": {"notes": ["By Löwdin's projections, Sb's p orbital along the axis of Vzz holds 1.04 electrons, and the two across it 1.16 each on average. These counts move charge from anions to cations, so they compare only between sites with like neighbours, and to about 0.03 electron. In our tests an imbalance of under 0.2 electron followed the gradient poorly.", "At Sr and Ru, a coarser mesh of k-points may change the gradient by up to a quarter, or by 0.04 × 10²¹ V/m² where it is small."]}, "run_times": {"this_property": ["r²SCAN single point with electric field gradients (5 atoms, 3,888 k-points): 13 s on 16 vCPUs (Intel Xeon).", "r²SCAN single point with electric field gradients (5 atoms, 1,600 k-points): 17 s on 4 vCPUs (AMD EPYC).", "r²SCAN single point (5 atoms, 864 k-points): 14 s on 4 vCPUs (AMD EPYC).", "Together these used 5.5 vCPU-minutes."]}}